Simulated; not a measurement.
{"formula": "TlSr2ScBr8", "space_group": "P2/m", "property": "electric field gradients and quadrupole couplings", "method": {"name": "r²SCAN+rVV10", "program": "dft", "known_error": "In our tests on 74 crystals, 83 quadrupole couplings of various elements lay typically 10% from the measured ones, and within 25% four times in five, though small ones can be far off."}, "notes": ["The gradients are for atoms at rest. Vzz is the tensor's principal value of largest size. A coupling is the size of eQVzz/h, for the isotope's tabulated quadrupole moment Q (Stone, IAEA, INDC(NDS)-0833, 2021). A site's number counts its element's sites in the structure's order.", "Spin–orbit coupling is left out, which can move the gradients at and beside Tl. In our tests it moved some heavy elements' by next to nothing, and Bi's in Bi₂Se₃ by over half.", "We haven't compared a gradient at Tl with measurement, so the known error doesn't cover it.", "The remaining notes are on the crystal's structure and ground state.", "The gap of a halide in r²SCAN+rVV10 is typically 25 to 35% too narrow, by our tests."], "caution": "Some of these results are doubtful; see the notes after them.", "structure": {"cell": {"a": 6.627, "b": 9.182, "c": 6.93, "beta": 90.12}, "sites": [["Tl", "1a", 0, 0, 0], ["Sr", "2l", 0.5, 0.2539, 0.5], ["Sc", "1b", 0, 0.5, 0], ["Br", "2m", 0.2521, 0, 0.6209], ["Br", "2n", 0.2305, 0.5, 0.6742], ["Br", "4o", 0.2353, 0.2956, 0.1429]], "relaxed_in": "r²SCAN+rVV10", "starting_structure": "a calculated one from the Alexandria database"}, "values": {"sites": {"Tl": {"Vzz_1e21_V_per_m2": 10.9, "asymmetry": 0.95}, "Sr": {"Vzz_1e21_V_per_m2": 2.22, "asymmetry": 0.89, "isotope": "87Sr", "quadrupole_coupling_size_MHz": 16.4, "highest_NQR_line_MHz": 2.54}, "Sc": {"Vzz_1e21_V_per_m2": 2.18, "asymmetry": 0.11, "isotope": "45Sc", "quadrupole_coupling_size_MHz": 11.6, "highest_NQR_line_MHz": 2.49}, "Br1": {"Vzz_1e21_V_per_m2": -6.06, "asymmetry": 0.36, "Vzz_axis": "at 70° to its shortest bond (to Sr)", "isotope": "79Br", "quadrupole_coupling_size_MHz": 45.3, "highest_NQR_line_MHz": 23.1}, "Br2": {"Vzz_1e21_V_per_m2": 16.3, "asymmetry": 0.68, "Vzz_axis": "towards a neighbouring Sc", "isotope": "79Br", "quadrupole_coupling_size_MHz": 122, "highest_NQR_line_MHz": 65.4}, "Br3": {"Vzz_1e21_V_per_m2": 13.1, "asymmetry": 0.59, "Vzz_axis": "towards a neighbouring Sc", "isotope": "79Br", "quadrupole_coupling_size_MHz": 98.1, "highest_NQR_line_MHz": 51.8}}}, "ground_state": {"method": "r²SCAN+rVV10", "program": "dft", "energy_above_hull_meV_per_atom": 86, "magnetic_order": "none"}, "notes_on_the_results": {"notes": ["By Löwdin's projections, Br1's p orbital along the axis of Vzz holds 1.86 electrons, and the two across it 1.79 each on average; Br2's p orbital along the axis of Vzz holds 1.74 electrons, and the two across it 1.86 each on average; Br3's p orbital along the axis of Vzz holds 1.74 electrons, and the two across it 1.84 each on average. These counts move charge from anions to cations, so they compare only between sites with like neighbours, and to about 0.03 electron. In our tests an imbalance of under 0.2 electron followed the gradient poorly.", "Where the asymmetry is near 1, Vzz's sign and axis say little."]}, "run_times": {"this_property": ["r²SCAN+rVV10 single point with electric field gradients (12 atoms, 96 k-points): 12 s on 16 vCPUs (Intel Xeon).", "r²SCAN+rVV10 single point (12 atoms, 96 k-points): 21 s on 16 vCPUs (Intel Xeon).", "Together these used 8.8 vCPU-minutes."]}}